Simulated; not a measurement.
{"formula": "Mg3WIr4", "space_group": "P4/mmm", "property": "Mössbauer parameters", "of": {"nucleus": "193Ir"}, "method": {"name": "r²SCAN", "program": "dft", "known_error": "These runs use's own PAW data, which differ from the ground state's."}, "notes": ["Spin–orbit coupling is left out, which can move the gradients at and beside W and Ir. In our tests it moved some heavy elements' by next to nothing, and Bi's in Bi₂Se₃ by over half."], "structure": {"cell": {"a": 4.362, "c": 6.208}, "sites": [["Mg", "1a", 0, 0, 0], ["Mg", "1b", 0, 0, 0.5], ["Mg", "1c", 0.5, 0.5, 0], ["W", "1d", 0.5, 0.5, 0.5], ["Ir", "4i", 0, 0.5, 0.2579]], "relaxed_in": "r²SCAN", "starting_structure": "a guess, made by putting other elements into another crystal's structure, and relaxing or resizing it with learned potentials"}, "values": {"sites": {"Ir": {"isomer_shift_mm_per_s": 0.18, "quadrupole_splitting_mm_per_s": 0.37, "Vzz_1e21_V_per_m2": 2.38, "asymmetry": 0.28, "Vzz_axis": "at right angles to c"}}}, "ground_state": {"method": "r²SCAN", "program": "dft", "energy_above_hull_meV_per_atom": 0, "magnetic_order": "none"}, "notes_on_the_results": {"notes": ["The parameters are for atoms at rest. Velocities are for the γ ray of 73 keV. The splitting has the sign of eQVzz, for the ground level's tabulated quadrupole moment Q of +751 mb (Stone, IAEA, INDC(NDS)-0833, 2021).", "By Löwdin's projections in the DFT code, Ir's d orbitals hold 8.31 electrons, and dxy + dx²−y² − (dxz + dyz)/2 − dz² is +0.23, with z along the axis of Vzz. These counts move charge from anions to cations, so they compare only between sites with like neighbours, and to about 0.03 electron. A positive imbalance makes Vzz more positive, but uneven p orbitals, which aren't counted, often outweigh it.", "The isomer shift is against Ir metal, from the density at the nucleus by a straight line that is fitted to the measured shifts of 7 sites. So few sites make the known error itself unsure, and five of them are complex ions, which we calculated in salts of our own choice."]}, "run_times": {"this_property": ["r²SCAN single point with electric field gradients (8 atoms, 3,380 k-points): 78 s on 4 vCPUs (Intel Xeon).", "r²SCAN single point with electric field gradients on a coarser k-mesh as a check (8 atoms, 1,620 k-points): 66 s on 4 vCPUs (Intel Xeon).", "r²SCAN single point (8 atoms, 720 k-points): 21 s on 4 vCPUs (AMD EPYC).", "Together these used 11 vCPU-minutes."]}}